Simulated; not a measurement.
{"formula": "Mg2AlTaN4", "space_group": "Pmn2_1", "property": "Bader charges", "method": {"name": "r²SCAN, with Bader's analysis of the density", "program": "our DFT code", "known_error": "In our tests on over 100 crystals, our DFT code's and VASP's mean charges of an element differed by 0.01 e in the median, and by about 0.3 e at most, in perchlorates, where our DFT code's match a calculation with all the electrons."}, "notes": ["A Bader charge is not an oxidation state: in a salt it's usually smaller, and in an alloy it also counts how the atoms share the space.", "Our own script averages the atoms' charges, and gives any maximum of the density on a bond between two like atoms of a non-metal or metalloid to those atoms.", "The values leave out spin–orbit coupling.", "The remaining notes are on the crystal's structure and ground state.", "The gap in r²SCAN is typically 20 to 30% too narrow, by our tests."], "structure": {"cell": {"a": 6.572, "b": 5.822, "c": 5.156}, "sites": [["Mg", "4b", 0.2498, 0.1669, 0], ["Al", "2a", 0, 0.3327, 0.4915], ["Ta", "2a", 0, 0.6586, 0.9934], ["N", "2a", 0, 0.3492, 0.1252], ["N", "2a", 0, 0.6388, 0.6194], ["N", "4b", 0.2466, 0.1827, 0.589]], "relaxed_in": "r²SCAN", "starting_structure": "a calculated one from the Alexandria database"}, "values": {"mean_charges_e": {"Mg": 1.7, "Al": 2.48, "Ta": 2.49, "N": -2.1}, "mean_basin_volumes_Å3": {"Mg": 5.2, "Al": 3.9, "Ta": 11.6, "N": 18.2}}, "ground_state": {"method": "r²SCAN", "program": "our DFT code", "energy_above_hull_meV_per_atom": 54, "magnetic_order": "none"}, "run_times": {"this_property": ["Our DFT code, r²SCAN single point with Bader charges (16 atoms, 200 k-points): 28 s on 4 vCPUs (AMD EPYC)."]}}